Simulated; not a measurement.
{"formula": "Mn5Sn7", "space_group": "I4mm", "property": "magnetic moments under pressure", "method": {"name": "r²SCAN, from cells of slightly less and more volume with the shape and atoms relaxed, at 0 K", "program": "dft", "known_error": "In our tests of r²SCAN on three strongly magnetic metals, the net moment's fall with pressure was within 12% of the measured one in two of them, but three times too small in YFe₂, and in 29 crystals whose d ln m/d ln V was 1 or more, another meta-GGA found no magnetic order in half, and typically differed by a factor of two in the rest."}, "notes": ["r²SCAN can give V, Cr or Mn moments that are too large, or that the real metal lacks, and may then make it far too soft. In one test, on ten metals in which a third or more of the atoms were of those elements and had at least 1 μB, three bulk moduli were 24 to 43% below the measured ones, and the rest within 18%.", "The values leave out spin–orbit coupling.", "The remaining notes are on the crystal's structure and ground state.", "r²SCAN puts grey tin, the reference for Sn, about 0.1 eV per atom too far below white tin, the metal (against the real difference in Mehl et al., arXiv:2010.07168). So a metal's formation energy can be about 0.1 eV too high for each Sn atom, as our fit to measured intermetallics also finds, with a wide scatter. That changes its energy above the hull only where elemental Sn is a competing phase.", "A non-collinear magnetic order, of which none was calculated, may be lower.", "r²SCAN can give a metal moments that are too large, or that the real one lacks, and can choose the wrong order.", "r²SCAN's large moments on Mn made several metals' volumes over 5% too large in our tests."], "caution": "The crystal's structure or ground state is in some doubt; see the notes after the results.", "structure": {"cell": {"a": 8.767, "c": 6.633}, "sites": [["Mn", "2a", 0, 0, 0], ["Mn", "8d", 0.2267, 0, 0.2991], ["Sn", "2a", 0, 0, 0.5994], ["Sn", "4b", 0, 0.5, 0.043], ["Sn", "8c", 0.2157, 0.2157, 0.9664]], "relaxed_in": "r²SCAN", "starting_structure": "a calculated one from the Alexandria database"}, "values": {"log_moment_slope_with_log_volume": 0.9, "hydrostatic_bulk_modulus_GPa": 53.0}, "ground_state": {"method": "r²SCAN", "program": "dft", "energy_above_hull_meV_per_atom": 79, "magnetic_order": "ferrimagnetic", "kind_of_order_is_decided_in_this_method": false}, "notes_on_the_results": {"notes": ["With 2% less and more volume (steps of 0.02 in ln V), and the shape and atoms relaxed, in the same magnetic order, the pressure changes by +1.13 and −0.99 GPa, which is a bulk modulus of 53.0 GPa. Each 1% of volume changes a by 0.32% and c by 0.36%.", "The integral of the spin density's size, which is 1.68 μB per atom, changes by −1.81% when squeezed and by +1.81% when stretched, so d ln m/d ln V is 0.90. The net moment changes by −0.117 and +0.143 μB per formula unit.", "The remaining notes are on the crystal's structure and ground state.", "The magnetic order is undecided, since the lowest states are too close to rank with confidence."]}, "run_times": {"this_property": ["r²SCAN relaxation in a fixed cell, 5 runs (12 atoms, 320 k-points, spin-polarised): from 30 s (2 steps) to 52 s (4 steps) on 16 vCPUs (AMD EPYC), summing to 3.6 min."]}}